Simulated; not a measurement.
{"formula": "Ba4YSbO8", "space_group": "Cmmm", "property": "electronic permittivity and Born charges", "method": {"name": "HSE06 perturbation theory, with the ions held, on the structure from r²SCAN", "program": "dft", "known_error": "In our tests of HSE06 on 19 crystals without moments, the electronic permittivity was typically 2% from the measured one, and at worst 35% too low."}, "notes": ["The indices and the reflectance, at normal incidence, hold well below the gap and above the vibrations, and the polarisability is by Clausius and Mossotti's relation. A single permittivity is a mean over directions, and the single index and the reflectance follow from the mean electronic permittivity. The principal indices are listed lowest first, and the birefringence is their spread.", "Tensors have x along a and y in the plane of a and b, and a Born tensor is that of the atom at its site's listed position, with a row for each direction of the field. An element's sites are numbered in the structure's order.", "The values leave out spin–orbit coupling.", "The remaining notes are on the crystal's structure and ground state.", "The gap in r²SCAN is typically 20 to 30% too narrow, by our tests."], "caution": "Some of these results are doubtful; see the notes after them.", "values": {"electronic_permittivity": 3.7, "refractive_index": 1.92, "principal_refractive_indices": [1.911, 1.914, 1.945], "birefringence": 0.034, "reflectance_below_the_gap": 0.1, "electronic_polarisability_Å3_per_formula_unit": 27.0, "electronic_permittivity_tensor": [[3.66, 0, 0], [0, 3.78, 0], [0, 0, 3.65]], "born_charges_e": [{"site": "Ba1", "mean": 2.64, "tensor": [[2.43, 0, 0], [0, 3.03, 0], [0, 0, 2.45]]}, {"site": "Ba2", "mean": 2.68, "tensor": [[2.63, 0, 0], [0, 2.83, 0], [0, 0, 2.57]]}, {"site": "Y", "mean": 4.03, "tensor": [[4.02, 0, 0], [0, 3.94, 0], [0, 0, 4.12]]}, {"site": "Sb", "mean": 4.73, "tensor": [[4.89, 0, 0], [0, 4.52, 0], [0, 0, 4.76]]}, {"site": "O1", "mean": -2.59, "tensor": [[-2.17, 0, 0], [0, -3.41, 0], [0, 0, -2.17]]}, {"site": "O2", "mean": -2.31, "tensor": [[-2.04, 0, 0], [0, -2.89, 0], [0, 0, -1.99]]}, {"site": "O3", "mean": -2.4, "tensor": [[-2.66, 0, -0.64], [0, -1.9, 0], [-0.64, 0, -2.65]]}]}, "structure": {"cell": {"a": 5.933, "b": 13.514, "c": 5.962}, "sites": [["Ba", "4i", 0, 0.3528, 0], ["Ba", "4j", 0, 0.1482, 0.5], ["Y", "2a", 0, 0, 0], ["Sb", "2c", 0.5, 0, 0.5], ["O", "4i", 0, 0.1661, 0], ["O", "4j", 0, 0.3495, 0.5], ["O", "8o", 0.2616, 0, 0.2672]], "relaxed_in": "r²SCAN", "starting_structure": "a guess, made by putting other elements into another crystal's structure, and relaxing or resizing it with learned potentials"}, "ground_state": {"method": "r²SCAN", "program": "dft", "energy_above_hull_meV_per_atom": 0, "magnetic_order": "none"}, "notes_on_the_results": {"notes": ["The structure's stability wasn't tested in HSE06. In r²SCAN a vibration at Γ is imaginary, at 46i cm⁻¹."]}, "run_times": {"this_property": ["HSE06 single point (14 atoms, 3×3×3 k-mesh): 13 s on 16 vCPUs (AMD EPYC).", "HSE06 DFPT permittivity and Born charges with their ground state (14 atoms, 3×3×3 k-mesh, further k-points of its own for the field's response): 60 s on 16 vCPUs (AMD EPYC).", "Together these used 19 vCPU-minutes."]}}